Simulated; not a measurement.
{"material": "Nb₂AlC on Ge(110)", "family": "metallic compounds on silicon and germanium", "design": {"semiconductor": "Ge", "face": "(110)", "contact": "Nb2AlC"}, "name": "Nb₂AlC on Ge(110)", "semiconductor": "Ge", "semiconductor_face": "(110)", "contact": "Nb2AlC", "contact_structure": "MAX phase", "contact_space_group": "P6_3/mmc", "spin": "none, so any magnetic order is left out", "terminating_element": null, "segregated_element": null, "method": "Periodic cells of alternating semiconductor and contact, each with two interfaces and its own orientation of the contact, which takes the strain. The learned potential PET-MAD chose each cell's endings and arrangement. Our DFT code then relaxed all but the semiconductor's middle in r²SCAN (PAW, 480 eV). A barrier joins r²SCAN's Fermi level to the bulk's HSE06 band edges through the electrostatic potential in that middle, with spin–orbit coupling in the valence edge. It and the interface energy are means of the cell's two interfaces. The interface energy is against the bulk semiconductor and the strained contact, whose strain energy is the learned potential's, at the chemical potentials given, which are in the middle of any range that is left free, and against the pure element for any added atoms. That with no reservoir has each cell at the potentials that favour it least, of those that the two crystals allow. A relaxation has settled once its forces are under 0.12 eV/Å and the next step promises under 0.03 eV, or once they are under 0.35 eV/Å and two steps have gained under 0.03 eV.", "check_against_measurements": {"summary": "This method failed its comparison with measurements on such contacts. Against published barriers of 12 compound contacts on Si and Ge, half of them sputtered nitrides and most with one reading, it was 0.30 eV off (root mean square). The difference between two contacts was 0.36 eV off, which is worse than the 0.26 eV of predicting none, and had the right sign in only 7 of 18 pairs that differ by 0.2 eV or more. Three of the nitrides, including the worst miss, had an amorphous layer at the interface, which the calculation lacks, but it fails without them too. SiGe and interface energies are unchecked. So these values are this method's, and aren't known to be a real contact's.", "properties": {}}, "known_limit": "In the comparison with measurements, six of the seven contacts on Ge whose electron barriers were calculated under 0.35 eV measure 0.49 to 0.60 eV. So a low calculated electron barrier on Ge, or a high one for holes, is probably not a real contact's.", "notes": ["every interface is clean and at 0 K; the search lets the outer 3 to 4 Å of each crystal mix, which for a reactive metal can take up most or all of the contact, as that may be only 11 Å thick", "the search is short and can miss the lowest arrangement, and the barriers have no image lowering or band bending", "the k-mesh is shifted to leave out the zone's centre, so states at a band's very edge aren't sampled; a negative barrier means that the Fermi level lies in the band, and its size is rough", "VASP supplied the band edges' small steps from the k-mesh to the true extrema, and the spin–orbit shift"], "caution": "Some of these results are doubtful; see the notes after them.", "electron_barrier_eV": 0.4, "hole_barrier_eV": 0.25, "hse06_band_gap_eV": 0.65, "interface_energy_J_per_m2": 0.5, "interface_energy_with_no_reservoir_J_per_m2": 1.34, "values_are": "means over the cells", "cells_without_a_result": 0, "barrier_standard_error_eV": 0.08, "barrier_standard_error_is": "from the 0.14 eV by which such a contact's cells usually scatter", "chemical_potentials_against_the_elements_eV": {"Ge": 0.0, "Nb": -0.42, "Al": -0.83, "C": -0.83}, "cells": [{"contact_face": "(0001)", "contact_strains_percent": [5.5, 3.4], "area_angstrom2": 91.1, "formula": "C40Al30Ge108Nb80", "electron_barrier_eV": 0.49, "hole_barrier_eV": 0.16, "interface_energy_J_per_m2": 0.32, "k_mesh": [6, 2, 1], "largest_force_eV_per_angstrom": 0.098, "relaxation_settled": true, "thickest_mixed_layer_angstrom": 0.0, "contact_atoms": 150, "contact_atoms_over_3.6_angstrom_from_the_semiconductors": 130, "structure_from_the_learned_potential": {"lattice_angstrom": [[0.0, 5.676, 0.0], [-16.053, 0.0, 0.0], [0.797, -2.845, 51.014]], "species": ["Nb", "Nb", "Nb", "Nb", "Nb", "Nb", "Nb", "Nb", "Nb", "Nb", "C", "C", "C", "C", "C", "C", "C", "C", "C", "C", "Nb", "Nb", "Nb", "Nb", "Nb", "Nb", "Nb", "Nb", "Nb", "Nb", "Ge", "Ge", "Ge", "Ge", "Ge", "Ge", "Ge", "Ge", "Ge", "Ge", "Ge", "Ge", "Ge", "Ge", "Ge", "Ge", "Ge", "Ge", "Ge", "Ge", "Ge", "Ge", "Ge", "Ge", "Ge", "Ge", "Ge", "Ge", "Ge", "Ge", "Ge", "Ge", "Ge", "Ge", "Ge", "Ge", "Ge", "Ge", "Ge", "Ge", "Ge", "Ge", "Ge", "Ge", "Ge", "Ge", "Ge", "Ge", "Ge", "Ge", "Ge", "Ge", "Ge", "Ge", "Ge", "Ge", "Ge", "Ge", "Ge", "Ge", "Ge", "Ge", "Ge", "Ge", "Ge", "Ge", "Ge", "Ge", "Ge", "Ge", "Ge", "Ge", "Ge", "Ge", "Ge", "Ge", "Ge", "Ge", "Ge", "Ge", "Ge", "Ge", "Ge", "Ge", "Ge", "Ge", "Ge", "Ge", "Ge", "Ge", "Ge", "Ge", "Ge", "Ge", "Ge", "Ge", "Ge", "Ge", "Ge", "Ge", "Ge", "Ge", "Ge", "Ge", "Ge", "Ge", "Ge", "Ge", "Nb", "Nb", "Nb", "Nb", "Nb", "Nb", "Nb", "Nb", "Nb", "Nb", "C", "C", "C", "C", "C", "C", "C", "C", "C", "C", "Nb", "Nb", "Nb", "Nb", "Nb", "Nb", "Nb", "Nb", "Nb", "Nb", "Al", "Al", "Al", "Al", "Al", "Al", "Al", "Al", "Al", "Al", "Nb", "Nb", "Nb", "Nb", "Nb", "Nb", "Nb", "Nb", "Nb", "Nb", "C", "C", "C", "C", "C", "C", "C", "C", "C", "C", "Nb", "Nb", "Nb", "Nb", "Nb", "Nb", "Nb", "Nb", "Nb", "Nb", "Al", "Al", "Al", "Al", "Al", "Al", "Al", "Al", "Al", "Al", "Nb", "Nb", "Nb", "Nb", "Nb", "Nb", "Nb", "Nb", "Nb", "Nb", "C", "C", "C", "C", "C", "C", "C", "C", "C", "C", "Nb", "Nb", "Nb", "Nb", "Nb", "Nb", "Nb", "Nb", "Nb", "Nb", "Al", "Al", "Al", "Al", "Al", "Al", "Al", "Al", "Al", "Al"], "cartesian_positions_angstrom": [[-0.378, 2.129, -16.763], [-2.016, 4.988, -16.787], [-3.646, 2.127, -16.76], [-14.802, 4.973, -16.66], [-5.257, 4.984, -16.676], [-13.216, 2.147, -16.59], [-6.854, 2.137, -16.607], [-11.632, 4.988, -16.546], [-8.452, 4.964, -16.546], [-10.037, 2.151, -16.531], [-0.422, 0.262, -15.594], [-2.013, 3.048, -15.637], [-14.856, 3.061, -15.5], [-3.615, 0.273, -15.574], [-5.216, 3.06, -15.513], [-13.251, 0.263, -15.398], [-6.8, 0.251, -15.43], [-11.657, 3.112, -15.358], [-10.046, 0.269, -15.344], [-8.419, 3.083, -15.354], [-0.466, 4.043, -14.474], [-3.559, 4.04, -14.466], [-2.006, 1.196, -14.403], [-14.935, 1.179, -14.319], [-5.161, 1.198, -14.292], [-13.305, 4.042, -14.208], [-6.735, 4.043, -14.253], [-8.378, 1.166, -14.212], [-11.668, 1.216, -14.181], [-10.056, 4.052, -14.163], [-3.533, 2.339, -12.308], [-15.158, 4.684, -12.25], [-4.894, 4.8, -12.298], [-11.746, 5.038, -12.28], [-0.469, 2.318, -12.336], [-13.684, 2.282, -12.203], [-2.04, 4.822, -12.299], [-6.808, 2.274, -12.22], [-9.742, 2.274, -12.174], [-8.322, 4.652, -12.159], [-1.993, 1.512, -10.32], [-15.926, 5.69, -10.093], [-4.139, 5.712, -10.127], [-13.908, 1.425, -9.933], [-6.169, 1.446, -9.983], [-11.958, 5.652, -9.955], [-10.024, 1.432, -9.915], [-8.1, 5.631, -9.915], [-0.005, 4.261, -8.076], [-2.012, 2.817, -8.132], [-4.018, 4.271, -8.094], [-14.032, 2.877, -7.995], [-6.031, 2.863, -8.008], [-12.017, 4.237, -7.989], [-10.027, 2.855, -7.967], [-8.035, 4.223, -7.963], [-14.047, 1.419, -6.02], [-10.033, 1.419, -6.02], [-6.02, 1.419, -6.02], [-2.007, 1.419, -6.02], [-12.04, 0.0, -6.02], [-8.027, 0.0, -6.02], [-4.013, 0.0, -6.02], [0.0, 0.0, -6.02], [-12.04, 4.257, -4.013], [-8.027, 4.257, -4.013], [-4.013, 4.257, -4.013], [0.0, 4.257, -4.013], [-10.033, 2.838, -4.013], [-6.02, 2.838, -4.013], [-2.007, 2.838, -4.013], [-14.047, 2.838, -4.013], [-10.033, 1.419, -2.007], [-6.02, 1.419, -2.007], [-2.007, 1.419, -2.007], [-14.047, 1.419, -2.007], [-8.027, 0.0, -2.007], [-4.013, 0.0, -2.007], [0.0, 0.0, -2.007], [-12.04, 0.0, -2.007], [-8.027, 4.257, 0.0], [-4.013, 4.257, 0.0], [0.0, 4.257, 0.0], [-12.04, 4.257, 0.0], [-6.02, 2.838, 0.0], [-2.007, 2.838, 0.0], [-14.047, 2.838, 0.0], [-10.033, 2.838, 0.0], [-6.02, 1.419, 2.007], [-2.007, 1.419, 2.007], [-14.047, 1.419, 2.007], [-10.033, 1.419, 2.007], [-4.013, 0.0, 2.007], [0.0, 0.0, 2.007], [-12.04, 0.0, 2.007], [-8.027, 0.0, 2.007], [-4.013, 4.257, 4.013], [0.0, 4.257, 4.013], [-12.04, 4.257, 4.013], [-8.027, 4.257, 4.013], [-2.007, 2.838, 4.013], [-14.047, 2.838, 4.013], [-10.033, 2.838, 4.013], [-6.02, 2.838, 4.013], [-2.007, 1.419, 6.02], [-14.047, 1.419, 6.02], [-10.033, 1.419, 6.02], [-6.02, 1.419, 6.02], [0.0, 0.0, 6.02], [-12.04, 0.0, 6.02], [-8.027, 0.0, 6.02], [-4.013, 0.0, 6.02], [-12.049, 4.22, 7.962], [-14.042, 2.854, 7.967], [-16.032, 4.234, 7.989], [-1.995, 2.876, 7.994], [-10.046, 2.86, 8.006], [-4.021, 4.258, 8.074], [-8.035, 4.266, 8.09], [-6.027, 2.815, 8.13], [-12.111, 5.627, 9.912], [-14.038, 1.426, 9.912], [-1.874, 1.417, 9.929], [-15.976, 5.646, 9.959], [-10.18, 1.443, 9.981], [-3.893, 5.682, 10.093], [-8.151, 0.029, 10.125], [-6.012, 1.509, 10.316], [-12.336, 4.655, 12.157], [-13.74, 2.276, 12.17], [-1.657, 2.273, 12.2], [-3.126, 4.672, 12.246], [-10.83, 2.275, 12.217], [-6.067, 4.822, 12.3], [-15.763, 5.042, 12.282], [-7.534, 2.332, 12.31], [-8.91, 4.836, 12.309], [-4.478, 2.302, 12.334], [-14.073, 4.052, 14.154], [-15.689, 1.216, 14.172], [-1.27, 4.043, 14.2], [-12.396, 1.164, 14.208], [-10.753, 4.046, 14.249], [-9.18, 1.201, 14.286], [-2.905, 1.174, 14.316], [-6.025, 1.191, 14.397], [-7.579, 4.038, 14.457], [-4.488, 4.039, 14.465], [-14.068, 0.269, 15.339], [-12.437, 3.082, 15.353], [-15.674, 3.112, 15.354], [-1.214, 0.26, 15.393], [-10.82, 0.252, 15.43], [-2.823, 3.058, 15.496], [-9.235, 3.061, 15.514], [-7.636, 0.268, 15.572], [-4.442, 0.255, 15.594], [-6.033, 3.045, 15.634], [-14.056, 2.149, 16.527], [-15.65, 4.985, 16.541], [-12.472, 4.962, 16.543], [-1.182, 2.144, 16.584], [-10.874, 2.137, 16.605], [-2.767, 4.968, 16.654], [-9.278, 4.983, 16.674], [-7.665, 2.124, 16.755], [-4.398, 2.123, 16.759], [-6.036, 4.983, 16.783], [-14.062, 4.023, 18.768], [-12.501, 1.173, 18.777], [-1.131, 4.012, 18.794], [-15.622, 1.185, 18.775], [-4.33, 4.044, 18.847], [-2.693, 1.163, 18.823], [-7.722, 4.034, 18.854], [-6.034, 1.186, 18.866], [-10.932, 4.022, 18.8], [-9.351, 1.17, 18.833], [-14.057, 2.14, 20.994], [-12.467, 4.978, 20.997], [-1.184, 2.137, 20.995], [-15.646, 4.977, 20.994], [-4.397, 2.132, 20.957], [-2.784, 4.972, 20.988], [-7.654, 2.134, 20.966], [-6.026, 4.966, 20.955], [-10.874, 2.14, 20.995], [-9.27, 4.975, 20.99], [-15.652, 3.09, 22.177], [-14.059, 0.255, 22.179], [-2.803, 3.078, 22.155], [-1.196, 0.248, 22.172], [-6.024, 3.073, 22.129], [-4.413, 0.239, 22.138], [-9.255, 3.082, 22.157], [-7.639, 0.24, 22.14], [-12.465, 3.092, 22.178], [-10.864, 0.253, 22.172], [-14.059, 4.035, 23.357], [-12.457, 1.198, 23.354], [-1.208, 4.029, 23.345], [-15.659, 1.195, 23.354], [-4.418, 4.022, 23.315], [-2.813, 1.189, 23.331], [-7.629, 4.026, 23.314], [-6.022, 1.186, 23.307], [-10.85, 4.034, 23.345], [-9.24, 1.193, 23.329], [-14.075, 2.153, 25.519], [-12.46, 4.991, 25.51], [-1.229, 2.147, 25.521], [-15.682, 4.988, 25.523], [-4.424, 2.144, 25.5], [-2.827, 4.981, 25.511], [-7.621, 2.15, 25.488], [-6.022, 4.985, 25.49], [-10.841, 2.154, 25.5], [-9.227, 4.991, 25.491], [-14.057, 4.034, 27.677], [-12.446, 1.199, 27.662], [-1.219, 4.025, 27.701], [-15.667, 1.19, 27.693], [-4.432, 4.028, 27.678], [-2.824, 1.186, 27.693], [-7.639, 4.035, 27.655], [-6.037, 1.193, 27.664], [-10.839, 4.039, 27.653], [-9.238, 1.2, 27.652], [-15.658, 3.08, 28.87], [-14.044, 0.246, 28.852], [-2.831, 3.076, 28.869], [-1.217, 0.236, 28.879], [-6.051, 3.086, 28.84], [-4.444, 0.24, 28.854], [-9.241, 3.093, 28.832], [-7.648, 0.252, 28.834], [-12.434, 3.092, 28.836], [-10.834, 0.257, 28.831], [-14.025, 2.138, 30.017], [-12.423, 4.979, 30.012], [-1.216, 2.127, 30.053], [-15.639, 4.972, 30.048], [-4.459, 2.133, 30.022], [-2.844, 4.969, 30.044], [-7.652, 2.139, 30.018], [-6.061, 4.975, 30.018], [-10.831, 2.142, 30.014], [-9.241, 4.979, 30.018], [-13.933, 4.0, 32.185], [-12.37, 1.176, 32.214], [-1.216, 4.023, 32.144], [-15.569, 1.206, 32.161], [-4.539, 4.003, 32.18], [-2.909, 1.192, 32.157], [-7.686, 4.01, 32.235], [-6.116, 1.176, 32.214], [-10.808, 4.022, 32.234], [-9.247, 1.183, 32.243]]}, "structure_relaxed_in_r2scan": {"lattice_angstrom": [[0.0, 5.676, 0.0], [-16.053, 0.0, 0.0], [0.798, -2.833, 51.039]], "species": ["Nb", "Nb", "Nb", "Nb", "Nb", "Nb", "Nb", "Nb", "Nb", "Nb", "C", "C", "C", "C", "C", "C", "C", "C", "C", "C", "Nb", "Nb", "Nb", "Nb", "Nb", "Nb", "Nb", "Nb", "Nb", "Nb", "Ge", "Ge", "Ge", "Ge", "Ge", "Ge", "Ge", "Ge", "Ge", "Ge", "Ge", "Ge", "Ge", "Ge", "Ge", "Ge", "Ge", "Ge", "Ge", "Ge", "Ge", "Ge", "Ge", "Ge", "Ge", "Ge", "Ge", "Ge", "Ge", "Ge", "Ge", "Ge", "Ge", "Ge", "Ge", "Ge", "Ge", "Ge", "Ge", "Ge", "Ge", "Ge", "Ge", "Ge", "Ge", "Ge", "Ge", "Ge", "Ge", "Ge", "Ge", "Ge", "Ge", "Ge", "Ge", "Ge", "Ge", "Ge", "Ge", "Ge", "Ge", "Ge", "Ge", "Ge", "Ge", "Ge", "Ge", "Ge", "Ge", "Ge", "Ge", "Ge", "Ge", "Ge", "Ge", "Ge", "Ge", "Ge", "Ge", "Ge", "Ge", "Ge", "Ge", "Ge", "Ge", "Ge", "Ge", "Ge", "Ge", "Ge", "Ge", "Ge", "Ge", "Ge", "Ge", "Ge", "Ge", "Ge", "Ge", "Ge", "Ge", "Ge", "Ge", "Ge", "Ge", "Ge", "Ge", "Ge", "Nb", "Nb", "Nb", "Nb", "Nb", "Nb", "Nb", "Nb", "Nb", "Nb", "C", "C", "C", "C", "C", "C", "C", "C", "C", "C", "Nb", "Nb", "Nb", "Nb", "Nb", "Nb", "Nb", "Nb", "Nb", "Nb", "Al", "Al", "Al", "Al", "Al", "Al", "Al", "Al", "Al", "Al", "Nb", "Nb", "Nb", "Nb", "Nb", "Nb", "Nb", "Nb", "Nb", "Nb", "C", "C", "C", "C", "C", "C", "C", "C", "C", "C", "Nb", "Nb", "Nb", "Nb", "Nb", "Nb", "Nb", "Nb", "Nb", "Nb", "Al", "Al", "Al", "Al", "Al", "Al", "Al", "Al", "Al", "Al", "Nb", "Nb", "Nb", "Nb", "Nb", "Nb", "Nb", "Nb", "Nb", "Nb", "C", "C", "C", "C", "C", "C", "C", "C", "C", "C", "Nb", "Nb", "Nb", "Nb", "Nb", "Nb", "Nb", "Nb", "Nb", "Nb", "Al", "Al", "Al", "Al", "Al", "Al", "Al", "Al", "Al", "Al"], "cartesian_positions_angstrom": [[-0.395, 2.092, -16.743], [-2.014, 4.959, -16.766], [-3.63, 2.09, -16.742], [-14.818, 4.949, -16.681], [-5.258, 4.949, -16.684], [-13.232, 2.126, -16.616], [-6.844, 2.12, -16.619], [-11.634, 4.965, -16.563], [-8.445, 4.957, -16.563], [-10.038, 2.137, -16.569], [-0.418, 0.221, -15.563], [-2.014, 3.009, -15.609], [-14.86, 3.035, -15.494], [-3.609, 0.223, -15.56], [-5.218, 3.031, -15.496], [-13.263, 0.231, -15.409], [-6.81, 0.226, -15.416], [-11.652, 3.061, -15.363], [-10.04, 0.251, -15.352], [-8.426, 3.054, -15.364], [-0.457, 3.995, -14.452], [-3.572, 3.994, -14.45], [-2.01, 1.154, -14.352], [-14.93, 1.137, -14.295], [-5.152, 1.137, -14.288], [-13.3, 4.015, -14.203], [-6.775, 4.008, -14.212], [-8.398, 1.161, -14.197], [-11.678, 1.182, -14.191], [-10.044, 4.014, -14.15], [-3.606, 2.339, -12.262], [-15.187, 4.682, -12.225], [-4.894, 4.732, -12.241], [-11.743, 5.013, -12.251], [-0.416, 2.316, -12.271], [-13.54, 2.238, -12.232], [-2.024, 4.915, -12.303], [-6.58, 2.236, -12.232], [-9.973, 2.188, -12.224], [-8.352, 4.925, -12.23], [-2.007, 1.546, -10.316], [-15.948, 5.674, -10.078], [-4.12, 5.679, -10.081], [-13.92, 1.425, -9.95], [-6.154, 1.428, -9.957], [-11.958, 5.651, -9.922], [-10.031, 1.453, -9.908], [-8.111, 5.642, -9.917], [0.004, 4.25, -8.053], [-2.006, 2.819, -8.111], [-4.02, 4.249, -8.056], [-14.028, 2.862, -7.998], [-6.042, 2.859, -7.998], [-12.026, 4.231, -7.97], [-10.032, 2.863, -7.959], [-8.039, 4.229, -7.963], [-14.047, 1.419, -6.02], [-10.033, 1.419, -6.02], [-6.02, 1.419, -6.02], [-2.007, 1.419, -6.02], [-12.04, 0.0, -6.02], [-8.027, 0.0, -6.02], [-4.013, 0.0, -6.02], [0.0, 0.0, -6.02], [-12.04, 4.257, -4.013], [-8.027, 4.257, -4.013], [-4.013, 4.257, -4.013], [0.0, 4.257, -4.013], [-10.033, 2.838, -4.013], [-6.02, 2.838, -4.013], [-2.007, 2.838, -4.013], [-14.047, 2.838, -4.013], [-10.033, 1.419, -2.007], [-6.02, 1.419, -2.007], [-2.007, 1.419, -2.007], [-14.047, 1.419, -2.007], [-8.027, 0.0, -2.007], [-4.013, 0.0, -2.007], [0.0, 0.0, -2.007], [-12.04, 0.0, -2.007], [-8.027, 4.257, 0.0], [-4.013, 4.257, 0.0], [0.0, 4.257, 0.0], [-12.04, 4.257, 0.0], [-6.02, 2.838, 0.0], [-2.007, 2.838, 0.0], [-14.047, 2.838, 0.0], [-10.033, 2.838, 0.0], [-6.02, 1.419, 2.007], [-2.007, 1.419, 2.007], [-14.047, 1.419, 2.007], [-10.033, 1.419, 2.007], [-4.013, 0.0, 2.007], [0.0, 0.0, 2.007], [-12.04, 0.0, 2.007], [-8.027, 0.0, 2.007], [-4.013, 4.257, 4.013], [0.0, 4.257, 4.013], [-12.04, 4.257, 4.013], [-8.027, 4.257, 4.013], [-2.007, 2.838, 4.013], [-14.047, 2.838, 4.013], [-10.033, 2.838, 4.013], [-6.02, 2.838, 4.013], [-2.007, 1.419, 6.02], [-14.047, 1.419, 6.02], [-10.033, 1.419, 6.02], [-6.02, 1.419, 6.02], [0.0, 0.0, 6.02], [-12.04, 0.0, 6.02], [-8.027, 0.0, 6.02], [-4.013, 0.0, 6.02], [-12.054, 4.226, 7.963], [-14.047, 2.858, 7.961], [-16.038, 4.227, 7.964], [-1.987, 2.862, 7.999], [-10.052, 2.864, 7.997], [-4.01, 4.248, 8.054], [-8.033, 4.255, 8.059], [-6.023, 2.82, 8.112], [-12.117, 5.646, 9.91], [-14.049, 1.442, 9.908], [-1.872, 1.432, 9.958], [-15.975, 5.64, 9.918], [-10.171, 1.444, 9.961], [-3.903, 5.687, 10.068], [-8.142, 0.018, 10.077], [-6.017, 1.535, 10.309], [-12.337, 4.968, 12.233], [-14.051, 2.186, 12.221], [-1.425, 2.185, 12.247], [-3.17, 4.752, 12.243], [-10.644, 2.22, 12.242], [-6.035, 4.907, 12.303], [-15.765, 4.923, 12.231], [-7.625, 2.349, 12.255], [-8.896, 4.75, 12.244], [-4.421, 2.34, 12.258], [-14.052, 4.021, 14.144], [-15.701, 1.162, 14.186], [-1.273, 4.003, 14.209], [-12.406, 1.171, 14.189], [-10.785, 4.013, 14.214], [-9.165, 1.148, 14.294], [-2.897, 1.142, 14.289], [-6.031, 1.169, 14.363], [-7.591, 4.003, 14.454], [-4.473, 4.004, 14.452], [-14.053, 0.252, 15.345], [-12.442, 3.056, 15.36], [-15.671, 3.057, 15.362], [-1.233, 0.231, 15.409], [-10.825, 0.235, 15.418], [-2.821, 3.032, 15.492], [-9.239, 3.039, 15.5], [-7.627, 0.232, 15.564], [-4.436, 0.228, 15.565], [-6.03, 3.019, 15.614], [-14.058, 2.135, 16.562], [-15.652, 4.958, 16.558], [-12.461, 4.964, 16.564], [-1.198, 2.119, 16.616], [-10.864, 2.129, 16.622], [-2.784, 4.956, 16.681], [-9.276, 4.961, 16.685], [-7.648, 2.101, 16.749], [-4.409, 2.102, 16.745], [-6.033, 4.964, 16.768], [-14.056, 4.004, 18.766], [-12.482, 1.14, 18.775], [-1.152, 3.984, 18.8], [-15.634, 1.139, 18.773], [-4.371, 3.995, 18.86], [-2.746, 1.135, 18.834], [-7.685, 3.995, 18.861], [-6.027, 1.15, 18.877], [-10.915, 3.993, 18.802], [-9.312, 1.144, 18.836], [-14.059, 2.134, 20.966], [-12.466, 4.971, 20.976], [-1.192, 2.126, 20.98], [-15.65, 4.968, 20.975], [-4.406, 2.117, 20.982], [-2.795, 4.958, 20.989], [-7.65, 2.12, 20.982], [-6.028, 4.953, 20.982], [-10.87, 2.13, 20.978], [-9.265, 4.962, 20.985], [-15.652, 3.065, 22.174], [-14.058, 0.234, 22.172], [-2.804, 3.054, 22.175], [-1.198, 0.226, 22.176], [-6.029, 3.051, 22.166], [-4.416, 0.214, 22.171], [-9.256, 3.059, 22.171], [-7.643, 0.217, 22.167], [-12.465, 3.068, 22.172], [-10.863, 0.23, 22.173], [-14.059, 4.0, 23.368], [-12.46, 1.164, 23.365], [-1.203, 3.994, 23.367], [-15.656, 1.16, 23.368], [-4.419, 3.989, 23.358], [-2.81, 1.154, 23.364], [-7.64, 3.992, 23.354], [-6.029, 1.152, 23.353], [-10.857, 4.0, 23.362], [-9.25, 1.16, 23.357], [-14.058, 2.136, 25.527], [-12.453, 4.975, 25.522], [-1.213, 2.127, 25.528], [-15.663, 4.969, 25.529], [-4.427, 2.124, 25.518], [-2.818, 4.961, 25.523], [-7.634, 2.131, 25.512], [-6.031, 4.965, 25.514], [-10.846, 2.138, 25.518], [-9.24, 4.973, 25.514], [-14.048, 3.997, 27.684], [-12.442, 1.162, 27.678], [-1.214, 3.989, 27.688], [-15.658, 1.154, 27.688], [-4.434, 3.992, 27.678], [-2.825, 1.151, 27.684], [-7.642, 3.998, 27.673], [-6.04, 1.157, 27.674], [-10.839, 4.003, 27.675], [-9.24, 1.163, 27.672], [-15.654, 3.055, 28.875], [-14.043, 0.221, 28.87], [-2.828, 3.051, 28.872], [-1.215, 0.213, 28.875], [-6.045, 3.064, 28.865], [-4.44, 0.217, 28.866], [-9.24, 3.073, 28.868], [-7.647, 0.229, 28.867], [-12.436, 3.068, 28.868], [-10.834, 0.231, 28.868], [-14.032, 2.124, 30.057], [-12.429, 4.968, 30.061], [-1.215, 2.115, 30.06], [-15.647, 4.957, 30.061], [-4.45, 2.12, 30.055], [-2.837, 4.954, 30.058], [-7.648, 2.132, 30.063], [-6.052, 4.965, 30.06], [-10.833, 2.134, 30.064], [-9.24, 4.973, 30.075], [-13.983, 3.981, 32.208], [-12.385, 1.152, 32.239], [-1.217, 3.986, 32.166], [-15.613, 1.155, 32.184], [-4.497, 3.979, 32.206], [-2.868, 1.15, 32.182], [-7.663, 3.98, 32.264], [-6.096, 1.147, 32.238], [-10.822, 3.982, 32.264], [-9.242, 1.172, 32.27]]}}, {"contact_face": "(0001)", "contact_strains_percent": [5.5, -3.1], "area_angstrom2": 68.3, "formula": "C24Al16Ge80Nb50", "electron_barrier_eV": 0.34, "hole_barrier_eV": 0.31, "interface_energy_J_per_m2": 0.43, "k_mesh": [6, 2, 1], "largest_force_eV_per_angstrom": 0.037, "relaxation_settled": true, "thickest_mixed_layer_angstrom": 0.6, "contact_atoms": 90, "contact_atoms_over_3.6_angstrom_from_the_semiconductors": 64, "structure_from_the_learned_potential": {"lattice_angstrom": [[0.0, 5.676, 0.0], [-12.04, 0.0, 0.0], [-1.047, -1.003, 45.196]], "species": ["Nb", "Nb", "Nb", "Nb", "Nb", "Nb", "Nb", "Nb", "C", "C", "C", "C", "C", "C", "C", "C", "Nb", "Nb", "Nb", "Nb", "Nb", "Nb", "Nb", "Nb", "Ge", "Ge", "Ge", "Ge", "Ge", "Ge", "Ge", "Nb", "Ge", "Ge", "Ge", "Ge", "Ge", "Ge", "Ge", "Ge", "Ge", "Ge", "Ge", "Ge", "Ge", "Ge", "Ge", "Ge", "Ge", "Ge", "Ge", "Ge", "Ge", "Ge", "Ge", "Ge", "Ge", "Ge", "Ge", "Ge", "Ge", "Ge", "Ge", "Ge", "Ge", "Ge", "Ge", "Ge", "Ge", "Ge", "Ge", "Ge", "Ge", "Ge", "Ge", "Ge", "Ge", "Ge", "Ge", "Ge", "Ge", "Ge", "Ge", "Ge", "Ge", "Ge", "Ge", "Ge", "Ge", "Ge", "Ge", "Ge", "Ge", "Ge", "Ge", "Ge", "Ge", "Ge", "Nb", "Ge", "Ge", "Ge", "Ge", "Ge", "Ge", "Ge", "Nb", "Nb", "Nb", "Nb", "Nb", "Nb", "Nb", "Nb", "C", "C", "C", "C", "C", "C", "C", "C", "Nb", "Nb", "Nb", "Nb", "Nb", "Nb", "Nb", "Nb", "Al", "Al", "Al", "Al", "Al", "Al", "Al", "Al", "Nb", "Nb", "Nb", "Nb", "Nb", "Nb", "Nb", "Nb", "C", "C", "C", "C", "C", "C", "C", "C", "Nb", "Nb", "Nb", "Nb", "Nb", "Nb", "Nb", "Nb", "Al", "Al", "Al", "Al", "Al", "Al", "Al", "Al"], "cartesian_positions_angstrom": [[-8.014, 2.146, -16.97], [-9.538, 5.02, -16.952], [-6.492, 5.02, -16.952], [-4.986, 2.156, -16.922], [-11.044, 2.157, -16.921], [-0.518, 5.004, -16.882], [-3.474, 5.004, -16.883], [-1.995, 2.191, -16.87], [-8.014, 4.095, -15.77], [-9.506, 1.181, -15.725], [-6.523, 1.18, -15.725], [-11.034, 4.044, -15.708], [-4.997, 4.044, -15.707], [-3.489, 1.219, -15.657], [-0.501, 1.221, -15.657], [-1.996, 4.048, -15.578], [-6.56, 3.09, -14.573], [-9.467, 3.092, -14.575], [-11.013, 0.245, -14.465], [-5.014, 0.242, -14.464], [-8.013, 0.23, -14.446], [-3.544, 3.069, -14.41], [-0.443, 3.071, -14.407], [-1.993, 0.296, -14.383], [-9.773, 4.861, -12.467], [-10.432, 1.974, -12.451], [-6.254, 4.86, -12.463], [-5.604, 1.965, -12.45], [-3.418, 4.838, -12.33], [-0.57, 4.84, -12.327], [-1.995, 2.483, -12.265], [-8.014, 3.173, -11.9], [-8.025, 5.34, -10.145], [-6.133, 1.347, -10.09], [-9.918, 1.35, -10.09], [-3.97, 0.046, -10.052], [-0.039, 0.049, -10.047], [-2.006, 1.519, -9.984], [-6.018, 2.809, -8.063], [-10.032, 2.809, -8.062], [-4.025, 4.269, -8.053], [-12.025, 4.267, -8.051], [-2.006, 2.902, -7.998], [-8.025, 4.211, -7.974], [-2.007, 1.419, -6.02], [-10.033, 1.419, -6.02], [-6.02, 1.419, -6.02], [0.0, 0.0, -6.02], [-8.027, 0.0, -6.02], [-4.013, 0.0, -6.02], [0.0, 4.257, -4.013], [-8.027, 4.257, -4.013], [-4.013, 4.257, -4.013], [-10.033, 2.838, -4.013], [-6.02, 2.838, -4.013], [-2.007, 2.838, -4.013], [-10.033, 1.419, -2.007], [-6.02, 1.419, -2.007], [-2.007, 1.419, -2.007], [-8.027, 0.0, -2.007], [-4.013, 0.0, -2.007], [0.0, 0.0, -2.007], [-8.027, 4.257, 0.0], [-4.013, 4.257, 0.0], [0.0, 4.257, 0.0], [-6.02, 2.838, 0.0], [-2.007, 2.838, 0.0], [-10.033, 2.838, 0.0], [-6.02, 1.419, 2.007], [-2.007, 1.419, 2.007], [-10.033, 1.419, 2.007], [-4.013, 0.0, 2.007], [0.0, 0.0, 2.007], [-8.027, 0.0, 2.007], [-4.013, 4.257, 4.013], [0.0, 4.257, 4.013], [-8.027, 4.257, 4.013], [-2.007, 2.838, 4.013], [-10.033, 2.838, 4.013], [-6.02, 2.838, 4.013], [-2.007, 1.419, 6.02], [-10.033, 1.419, 6.02], [-6.02, 1.419, 6.02], [0.0, 0.0, 6.02], [-8.027, 0.0, 6.02], [-4.013, 0.0, 6.02], [-6.023, 2.883, 7.975], [-0.005, 4.189, 7.997], [-2.027, 2.826, 8.052], [-10.023, 2.824, 8.052], [-4.018, 4.287, 8.065], [-8.03, 4.283, 8.062], [-0.004, 5.571, 9.979], [-1.973, 1.363, 10.042], [-10.075, 1.364, 10.048], [-4.138, 0.071, 10.092], [-7.909, 0.063, 10.092], [-6.03, 1.756, 10.142], [-6.044, 3.926, 11.895], [-0.02, 4.614, 12.263], [-1.445, 2.246, 12.319], [-10.638, 2.253, 12.319], [-3.604, 5.111, 12.439], [-4.278, 2.234, 12.45], [-7.809, 2.238, 12.458], [-8.47, 5.135, 12.452], [-0.027, 1.124, 14.373], [-1.584, 4.027, 14.392], [-10.515, 4.025, 14.398], [-6.051, 1.185, 14.438], [-3.048, 1.173, 14.452], [-9.047, 1.177, 14.459], [-4.593, 4.001, 14.556], [-7.5, 3.998, 14.561], [-0.03, 3.048, 15.573], [-1.525, 0.198, 15.652], [-10.576, 0.199, 15.654], [-3.033, 3.049, 15.7], [-9.066, 3.051, 15.704], [-4.559, 0.236, 15.716], [-7.541, 0.236, 15.721], [-6.048, 3.0, 15.763], [-0.03, 4.902, 16.858], [-1.508, 2.089, 16.87], [-10.591, 2.09, 16.873], [-3.022, 4.935, 16.909], [-9.076, 4.937, 16.911], [-4.527, 2.073, 16.941], [-7.571, 2.075, 16.944], [-6.048, 4.944, 16.958], [-6.051, 1.11, 19.154], [-4.526, 3.951, 19.146], [-9.094, 1.108, 19.14], [-7.575, 3.954, 19.148], [-0.029, 1.097, 19.122], [-10.58, 3.941, 19.126], [-3.006, 1.107, 19.136], [-1.518, 3.94, 19.124], [-6.048, 4.923, 21.361], [-4.538, 2.086, 21.359], [-9.065, 4.922, 21.368], [-7.559, 2.086, 21.364], [-0.028, 4.919, 21.364], [-10.568, 2.083, 21.368], [-3.031, 4.923, 21.361], [-1.527, 2.083, 21.363], [-7.554, 0.204, 22.59], [-6.046, 3.041, 22.584], [-10.567, 0.205, 22.598], [-9.061, 3.043, 22.595], [-1.534, 0.204, 22.59], [-0.031, 3.043, 22.596], [-4.54, 0.204, 22.582], [-3.036, 3.041, 22.584], [-6.041, 1.161, 23.811], [-4.537, 4.0, 23.812], [-9.057, 1.16, 23.818], [-7.546, 3.998, 23.814], [-0.034, 1.16, 23.819], [-10.567, 3.997, 23.819], [-3.038, 1.163, 23.815], [-1.538, 4.0, 23.817], [-6.018, 4.978, 26.041], [-4.531, 2.144, 26.054], [-9.06, 4.973, 26.028], [-7.535, 2.134, 26.033], [-0.066, 4.979, 26.044], [-10.586, 2.135, 26.036], [-3.044, 4.987, 26.058], [-1.555, 2.145, 26.056]]}, "structure_relaxed_in_r2scan": {"lattice_angstrom": [[0.0, 5.676, 0.0], [-12.04, 0.0, 0.0], [-1.035, -1.085, 45.184]], "species": ["Nb", "Nb", "Nb", "Nb", "Nb", "Nb", "Nb", "Nb", "C", "C", "C", "C", "C", "C", "C", "C", "Nb", "Nb", "Nb", "Nb", "Nb", "Nb", "Nb", "Nb", "Ge", "Ge", "Ge", "Ge", "Ge", "Ge", "Ge", "Nb", "Ge", "Ge", "Ge", "Ge", "Ge", "Ge", "Ge", "Ge", "Ge", "Ge", "Ge", "Ge", "Ge", "Ge", "Ge", "Ge", "Ge", "Ge", "Ge", "Ge", "Ge", "Ge", "Ge", "Ge", "Ge", "Ge", "Ge", "Ge", "Ge", "Ge", "Ge", "Ge", "Ge", "Ge", "Ge", "Ge", "Ge", "Ge", "Ge", "Ge", "Ge", "Ge", "Ge", "Ge", "Ge", "Ge", "Ge", "Ge", "Ge", "Ge", "Ge", "Ge", "Ge", "Ge", "Ge", "Ge", "Ge", "Ge", "Ge", "Ge", "Ge", "Ge", "Ge", "Ge", "Ge", "Ge", "Nb", "Ge", "Ge", "Ge", "Ge", "Ge", "Ge", "Ge", "Nb", "Nb", "Nb", "Nb", "Nb", "Nb", "Nb", "Nb", "C", "C", "C", "C", "C", "C", "C", "C", "Nb", "Nb", "Nb", "Nb", "Nb", "Nb", "Nb", "Nb", "Al", "Al", "Al", "Al", "Al", "Al", "Al", "Al", "Nb", "Nb", "Nb", "Nb", "Nb", "Nb", "Nb", "Nb", "C", "C", "C", "C", "C", "C", "C", "C", "Nb", "Nb", "Nb", "Nb", "Nb", "Nb", "Nb", "Nb", "Al", "Al", "Al", "Al", "Al", "Al", "Al", "Al"], "cartesian_positions_angstrom": [[-8.022, 2.216, -16.961], [-9.537, 5.089, -16.934], [-6.506, 5.089, -16.934], [-5.001, 2.218, -16.956], [-11.043, 2.218, -16.959], [-0.526, 5.071, -16.905], [-3.477, 5.071, -16.906], [-2.002, 2.207, -16.945], [-8.022, 4.16, -15.742], [-9.516, 1.238, -15.721], [-6.528, 1.238, -15.721], [-11.054, 4.098, -15.729], [-4.99, 4.098, -15.728], [-3.49, 1.304, -15.68], [-0.513, 1.304, -15.68], [-2.002, 4.113, -15.668], [-6.543, 3.153, -14.586], [-9.501, 3.152, -14.587], [-11.079, 0.303, -14.478], [-4.965, 0.302, -14.478], [-8.022, 0.319, -14.385], [-3.5, 3.164, -14.484], [-0.502, 3.163, -14.484], [-2.002, 0.392, -14.318], [-9.863, 4.829, -12.482], [-10.078, 1.745, -12.475], [-6.183, 4.83, -12.481], [-5.972, 1.742, -12.475], [-3.44, 4.83, -12.361], [-0.568, 4.83, -12.36], [-2.002, 2.343, -12.355], [-8.023, 3.298, -11.851], [-8.025, 5.347, -10.076], [-6.094, 1.271, -9.998], [-9.955, 1.272, -9.998], [-3.93, 0.015, -10.042], [-0.078, 0.015, -10.041], [-2.004, 1.527, -10.011], [-6.013, 2.819, -8.048], [-10.038, 2.819, -8.047], [-4.013, 4.261, -8.041], [-12.038, 4.261, -8.041], [-2.005, 2.884, -7.995], [-8.026, 4.213, -7.948], [-2.007, 1.419, -6.02], [-10.033, 1.419, -6.02], [-6.02, 1.419, -6.02], [0.0, 0.0, -6.02], [-8.027, 0.0, -6.02], [-4.013, 0.0, -6.02], [0.0, 4.257, -4.013], [-8.027, 4.257, -4.013], [-4.013, 4.257, -4.013], [-10.033, 2.838, -4.013], [-6.02, 2.838, -4.013], [-2.007, 2.838, -4.013], [-10.033, 1.419, -2.007], [-6.02, 1.419, -2.007], [-2.007, 1.419, -2.007], [-8.027, 0.0, -2.007], [-4.013, 0.0, -2.007], [0.0, 0.0, -2.007], [-8.027, 4.257, 0.0], [-4.013, 4.257, 0.0], [0.0, 4.257, 0.0], [-6.02, 2.838, 0.0], [-2.007, 2.838, 0.0], [-10.033, 2.838, 0.0], [-6.02, 1.419, 2.007], [-2.007, 1.419, 2.007], [-10.033, 1.419, 2.007], [-4.013, 0.0, 2.007], [0.0, 0.0, 2.007], [-8.027, 0.0, 2.007], [-4.013, 4.257, 4.013], [0.0, 4.257, 4.013], [-8.027, 4.257, 4.013], [-2.007, 2.838, 4.013], [-10.033, 2.838, 4.013], [-6.02, 2.838, 4.013], [-2.007, 1.419, 6.02], [-10.033, 1.419, 6.02], [-6.02, 1.419, 6.02], [0.0, 0.0, 6.02], [-8.027, 0.0, 6.02], [-4.013, 0.0, 6.02], [-6.023, 2.885, 7.945], [-0.005, 4.213, 7.994], [-2.014, 2.838, 8.037], [-10.037, 2.837, 8.038], [-4.012, 4.279, 8.047], [-8.037, 4.277, 8.047], [-0.011, 5.576, 10.006], [-1.936, 1.411, 10.036], [-10.124, 1.411, 10.038], [-4.098, 0.156, 9.994], [-7.959, 0.155, 9.993], [-6.03, 1.755, 10.073], [-6.038, 3.812, 11.844], [-0.019, 4.767, 12.349], [-1.453, 2.278, 12.352], [-10.621, 2.28, 12.354], [-3.97, 5.356, 12.468], [-4.198, 2.281, 12.474], [-7.881, 2.283, 12.473], [-8.081, 5.374, 12.47], [-0.023, 1.045, 14.311], [-1.526, 3.951, 14.473], [-10.567, 3.947, 14.477], [-6.044, 1.118, 14.378], [-2.987, 1.134, 14.471], [-9.1, 1.135, 14.471], [-4.566, 3.96, 14.581], [-7.522, 3.959, 14.578], [-0.024, 3.001, 15.659], [-1.513, 0.134, 15.672], [-10.576, 0.134, 15.672], [-3.013, 3.016, 15.721], [-9.076, 3.016, 15.72], [-4.55, 0.2, 15.713], [-7.538, 0.2, 15.713], [-6.044, 2.953, 15.736], [-0.026, 4.908, 16.937], [-1.5, 2.044, 16.896], [-10.589, 2.043, 16.898], [-3.023, 4.897, 16.952], [-9.066, 4.897, 16.947], [-4.529, 2.026, 16.927], [-7.56, 2.026, 16.927], [-6.044, 4.899, 16.953], [-6.046, 1.023, 19.145], [-4.538, 3.862, 19.144], [-9.087, 1.047, 19.145], [-7.556, 3.864, 19.145], [-0.026, 1.044, 19.144], [-10.562, 3.853, 19.137], [-3.004, 1.05, 19.144], [-1.524, 3.848, 19.136], [-6.046, 4.906, 21.341], [-4.54, 2.066, 21.345], [-9.058, 4.909, 21.342], [-7.553, 2.067, 21.346], [-0.025, 4.91, 21.337], [-10.561, 2.069, 21.355], [-3.033, 4.91, 21.336], [-1.529, 2.067, 21.355], [-7.551, 0.18, 22.587], [-6.048, 3.017, 22.584], [-10.564, 0.181, 22.591], [-9.054, 3.02, 22.589], [-1.531, 0.18, 22.587], [-0.024, 3.021, 22.589], [-4.538, 0.18, 22.583], [-3.038, 3.016, 22.585], [-6.044, 1.128, 23.832], [-4.541, 3.968, 23.818], [-9.056, 1.13, 23.833], [-7.549, 3.969, 23.828], [-0.028, 1.127, 23.838], [-10.562, 3.971, 23.829], [-3.037, 1.127, 23.837], [-1.533, 3.97, 23.82], [-6.016, 4.987, 26.029], [-4.54, 2.182, 26.038], [-9.056, 5.011, 26.03], [-7.545, 2.17, 26.03], [-0.057, 4.985, 26.031], [-10.564, 2.172, 26.031], [-3.037, 4.991, 26.031], [-1.537, 2.185, 26.038]]}}, {"contact_face": "(0001)", "contact_strains_percent": [2.9, -3.5], "area_angstrom2": 91.1, "formula": "C33Al22Ge111Nb66", "electron_barrier_eV": 0.38, "hole_barrier_eV": 0.28, "interface_energy_J_per_m2": 0.73, "rough_electron_barriers_at_the_semiconductors_upper_and_lower_faces_from_the_field_in_its_middle_eV": [0.2, 0.55], "depth_of_the_deepest_atom_whose_bonding_differs_from_the_bulks_angstrom": 4.0, "k_mesh": [4, 2, 1], "largest_force_eV_per_angstrom": 0.25, "relaxation_settled": true, "thickest_mixed_layer_angstrom": 0.0, "contact_atoms": 121, "contact_atoms_over_3.6_angstrom_from_the_semiconductors": 96, "structure_from_the_learned_potential": {"lattice_angstrom": [[8.027, 0.0, 0.0], [0.0, 11.351, 0.0], [-4.266, 5.414, 45.688]], "species": ["Nb", "Nb", "Nb", "Nb", "Nb", "Nb", "Nb", "Nb", "Nb", "Nb", "Nb", "C", "C", "C", "C", "C", "C", "C", "C", "C", "C", "C", "Nb", "Nb", "Nb", "Nb", "Nb", "Nb", "Nb", "Nb", "Nb", "Nb", "Nb", "Ge", "Ge", "Ge", "Ge", "Ge", "Ge", "Ge", "Ge", "Ge", "Ge", "Ge", "Ge", "Ge", "Ge", "Ge", "Ge", "Ge", "Ge", "Ge", "Ge", "Ge", "Ge", "Ge", "Ge", "Ge", "Ge", "Ge", "Ge", "Ge", "Ge", "Ge", "Ge", "Ge", "Ge", "Ge", "Ge", "Ge", "Ge", "Ge", "Ge", "Ge", "Ge", "Ge", "Ge", "Ge", "Ge", "Ge", "Ge", "Ge", "Ge", "Ge", "Ge", "Ge", "Ge", "Ge", "Ge", "Ge", "Ge", "Ge", "Ge", "Ge", "Ge", "Ge", "Ge", "Ge", "Ge", "Ge", "Ge", "Ge", "Ge", "Ge", "Ge", "Ge", "Ge", "Ge", "Ge", "Ge", "Ge", "Ge", "Ge", "Ge", "Ge", "Ge", "Ge", "Ge", "Ge", "Ge", "Ge", "Ge", "Ge", "Ge", "Ge", "Ge", "Ge", "Ge", "Ge", "Ge", "Ge", "Ge", "Ge", "Ge", "Ge", "Ge", "Ge", "Ge", "Ge", "Ge", "Ge", "Ge", "Ge", "Ge", "Nb", "Nb", "Nb", "Nb", "Nb", "Nb", "Nb", "Nb", "Nb", "Nb", "Nb", "C", "C", "C", "C", "C", "C", "C", "C", "C", "C", "C", "Nb", "Nb", "Nb", "Nb", "Nb", "Nb", "Nb", "Nb", "Nb", "Nb", "Nb", "Al", "Al", "Al", "Al", "Al", "Al", "Al", "Al", "Al", "Al", "Al", "Nb", "Nb", "Nb", "Nb", "Nb", "Nb", "Nb", "Nb", "Nb", "Nb", "Nb", "C", "C", "C", "C", "C", "C", "C", "C", "C", "C", "C", "Nb", "Nb", "Nb", "Nb", "Nb", "Nb", "Nb", "Nb", "Nb", "Nb", "Nb", "Al", "Al", "Al", "Al", "Al", "Al", "Al", "Al", "Al", "Al", "Al"], "cartesian_positions_angstrom": [[2.326, 5.861, -15.289], [8.169, 7.957, -15.296], [5.259, 6.914, -15.289], [3.07, 9.006, -15.283], [7.437, 4.828, -15.26], [5.979, 10.038, -15.254], [4.513, 3.819, -15.245], [8.899, 11.082, -15.242], [1.59, 2.782, -15.219], [3.78, 0.749, -15.225], [6.699, 1.768, -15.223], [8.642, 6.198, -14.047], [3.539, 7.261, -14.076], [6.458, 8.298, -14.039], [1.356, 9.343, -14.049], [5.724, 5.191, -14.015], [2.796, 4.168, -13.988], [4.264, 10.361, -13.995], [4.987, 2.119, -13.966], [7.173, 11.411, -13.981], [7.894, 3.119, -13.956], [2.064, 1.084, -13.935], [1.816, 7.593, -12.868], [6.954, 6.582, -12.817], [4.003, 5.579, -12.79], [4.738, 8.606, -12.785], [7.682, 9.674, -12.804], [1.078, 4.486, -12.728], [5.44, 0.386, -12.718], [2.554, 10.692, -12.745], [8.361, 1.408, -12.678], [6.18, 3.492, -12.709], [3.286, 2.476, -12.713], [2.944, 8.864, -10.782], [5.348, 6.85, -10.689], [3.688, 0.723, -10.62], [5.966, 9.906, -10.856], [6.405, 1.751, -10.578], [4.496, 4.165, -10.628], [2.242, 5.867, -10.779], [1.656, 2.555, -10.592], [8.149, 7.994, -10.813], [8.941, 11.091, -10.597], [7.368, 4.87, -10.649], [9.047, 6.786, -8.841], [6.067, 2.637, -8.136], [3.944, 10.83, -8.377], [8.604, 10.173, -8.187], [5.227, 7.698, -8.295], [2.807, 8.559, -8.234], [6.193, 9.897, -8.516], [4.069, 4.109, -8.133], [1.919, 2.893, -8.115], [7.926, 4.319, -8.118], [6.02, 7.095, -6.02], [6.02, 1.419, -6.02], [2.007, 7.095, -6.02], [2.007, 1.419, -6.02], [0.0, 0.0, -6.02], [0.0, 5.676, -6.02], [4.013, 0.0, -6.02], [4.013, 5.676, -6.02], [0.0, 9.932, -4.013], [0.0, 4.257, -4.013], [4.013, 9.932, -4.013], [4.013, 4.257, -4.013], [2.007, 2.838, -4.013], [2.007, 8.514, -4.013], [6.02, 2.838, -4.013], [6.02, 8.514, -4.013], [2.007, 1.419, -2.007], [2.007, 7.095, -2.007], [6.02, 1.419, -2.007], [6.02, 7.095, -2.007], [4.013, 5.676, -2.007], [4.013, 0.0, -2.007], [0.0, 5.676, -2.007], [0.0, 0.0, -2.007], [4.013, 4.257, 0.0], [4.013, 9.932, 0.0], [0.0, 4.257, 0.0], [0.0, 9.932, 0.0], [6.02, 8.514, 0.0], [6.02, 2.838, 0.0], [2.007, 8.514, 0.0], [2.007, 2.838, 0.0], [6.02, 7.095, 2.007], [6.02, 1.419, 2.007], [2.007, 7.095, 2.007], [2.007, 1.419, 2.007], [0.0, 0.0, 2.007], [0.0, 5.676, 2.007], [4.013, 0.0, 2.007], [4.013, 5.676, 2.007], [0.0, 9.932, 4.013], [0.0, 4.257, 4.013], [4.013, 9.932, 4.013], [4.013, 4.257, 4.013], [2.007, 2.838, 4.013], [2.007, 8.514, 4.013], [6.02, 2.838, 4.013], [6.02, 8.514, 4.013], [2.007, 1.419, 6.02], [2.007, 7.095, 6.02], [6.02, 1.419, 6.02], [6.02, 7.095, 6.02], [4.013, 5.676, 6.02], [4.013, 0.0, 6.02], [0.0, 5.676, 6.02], [0.0, 0.0, 6.02], [8.023, 9.862, 7.988], [6.017, 2.915, 7.985], [3.996, 9.87, 8.0], [2.022, 2.881, 8.009], [0.015, 4.312, 8.072], [6.009, 8.459, 8.067], [4.01, 4.333, 8.072], [1.999, 8.432, 8.092], [8.004, 0.041, 9.87], [5.992, 1.382, 9.864], [1.992, 1.36, 9.918], [4.033, 11.339, 9.938], [8.008, 5.671, 10.167], [6.035, 7.116, 10.167], [4.016, 5.684, 10.168], [2.008, 7.103, 10.217], [0.098, 10.194, 11.95], [1.839, 2.676, 11.944], [5.889, 2.586, 11.951], [3.883, 3.983, 11.946], [2.13, 8.843, 12.006], [4.227, 10.106, 12.036], [7.824, 4.057, 12.035], [6.248, 8.636, 12.122], [2.052, 1.655, 14.18], [1.394, 6.071, 14.18], [4.019, 11.289, 14.211], [5.999, 1.656, 14.248], [7.983, 11.143, 14.27], [3.482, 4.556, 14.266], [4.279, 7.037, 14.312], [7.364, 4.531, 14.392], [6.888, 7.919, 14.395], [2.051, 8.7, 14.434], [3.89, 2.023, 16.313], [1.676, 4.067, 16.307], [6.064, 11.295, 16.35], [0.221, 9.278, 16.383], [6.818, 3.032, 16.436], [3.181, 10.231, 16.458], [7.597, 6.16, 16.453], [0.98, 0.969, 16.475], [4.658, 5.15, 16.478], [5.355, 8.166, 16.512], [2.452, 7.175, 16.522], [4.364, 0.316, 17.635], [5.096, 3.364, 17.634], [2.194, 2.367, 17.637], [7.272, 1.295, 17.65], [2.917, 5.416, 17.659], [1.452, 10.603, 17.679], [6.556, 9.606, 17.682], [8.035, 4.421, 17.682], [0.715, 7.54, 17.702], [5.854, 6.502, 17.724], [3.644, 8.56, 17.743], [3.383, 3.708, 18.889], [5.565, 1.656, 18.898], [2.662, 0.647, 18.906], [0.474, 2.696, 18.908], [7.756, 10.955, 18.929], [6.311, 4.753, 18.923], [4.85, 9.949, 18.937], [1.21, 5.771, 18.931], [1.909, 8.899, 18.953], [7.046, 7.875, 18.953], [4.118, 6.822, 18.97], [2.382, 7.154, 21.185], [7.502, 6.113, 21.176], [4.581, 5.062, 21.176], [3.126, 10.282, 21.18], [0.201, 9.246, 21.19], [5.314, 8.209, 21.184], [3.859, 2.004, 21.172], [0.944, 0.978, 21.173], [6.046, 11.311, 21.18], [1.674, 4.046, 21.172], [6.776, 3.019, 21.169], [4.111, 6.817, 23.421], [1.192, 5.784, 23.424], [6.301, 4.751, 23.425], [4.84, 9.923, 23.427], [1.922, 8.888, 23.424], [7.03, 7.853, 23.422], [5.571, 1.663, 23.435], [2.652, 0.633, 23.433], [7.76, 10.955, 23.431], [3.382, 3.72, 23.433], [0.464, 2.691, 23.431], [3.639, 8.543, 24.669], [0.721, 7.512, 24.668], [5.828, 6.479, 24.669], [4.368, 0.291, 24.685], [1.45, 10.609, 24.68], [6.558, 9.577, 24.674], [5.099, 3.387, 24.685], [2.179, 2.355, 24.687], [7.287, 1.324, 24.688], [2.91, 5.45, 24.674], [8.017, 4.417, 24.679], [2.437, 7.172, 25.92], [7.546, 6.143, 25.921], [4.628, 5.114, 25.925], [3.168, 10.26, 25.924], [0.249, 9.23, 25.922], [5.356, 8.2, 25.918], [3.899, 2.013, 25.931], [0.98, 0.978, 25.93], [6.087, 11.294, 25.928], [1.71, 4.082, 25.927], [6.818, 3.049, 25.93], [4.149, 6.846, 28.183], [1.231, 5.82, 28.184], [6.348, 4.801, 28.178], [4.88, 9.895, 28.173], [1.96, 8.878, 28.177], [7.064, 7.86, 28.184], [5.628, 1.675, 28.166], [2.706, 0.62, 28.167], [7.81, 10.938, 28.168], [3.431, 3.766, 28.175], [0.524, 2.723, 28.169]]}, "structure_relaxed_in_r2scan": {"lattice_angstrom": [[8.027, 0.0, 0.0], [0.0, 11.351, 0.0], [-4.324, 5.419, 45.763]], "species": ["Nb", "Nb", "Nb", "Nb", "Nb", "Nb", "Nb", "Nb", "Nb", "Nb", "Nb", "C", "C", "C", "C", "C", "C", "C", "C", "C", "C", "C", "Nb", "Nb", "Nb", "Nb", "Nb", "Nb", "Nb", "Nb", "Nb", "Nb", "Nb", "Ge", "Ge", "Ge", "Ge", "Ge", "Ge", "Ge", "Ge", "Ge", "Ge", "Ge", "Ge", "Ge", "Ge", "Ge", "Ge", "Ge", "Ge", "Ge", "Ge", "Ge", "Ge", "Ge", "Ge", "Ge", "Ge", "Ge", "Ge", "Ge", "Ge", "Ge", "Ge", "Ge", "Ge", "Ge", "Ge", "Ge", "Ge", "Ge", "Ge", "Ge", "Ge", "Ge", "Ge", "Ge", "Ge", "Ge", "Ge", "Ge", "Ge", "Ge", "Ge", "Ge", "Ge", "Ge", "Ge", "Ge", "Ge", "Ge", "Ge", "Ge", "Ge", "Ge", "Ge", "Ge", "Ge", "Ge", "Ge", "Ge", "Ge", "Ge", "Ge", "Ge", "Ge", "Ge", "Ge", "Ge", "Ge", "Ge", "Ge", "Ge", "Ge", "Ge", "Ge", "Ge", "Ge", "Ge", "Ge", "Ge", "Ge", "Ge", "Ge", "Ge", "Ge", "Ge", "Ge", "Ge", "Ge", "Ge", "Ge", "Ge", "Ge", "Ge", "Ge", "Ge", "Ge", "Ge", "Ge", "Ge", "Ge", "Ge", "Nb", "Nb", "Nb", "Nb", "Nb", "Nb", "Nb", "Nb", "Nb", "Nb", "Nb", "C", "C", "C", "C", "C", "C", "C", "C", "C", "C", "C", "Nb", "Nb", "Nb", "Nb", "Nb", "Nb", "Nb", "Nb", "Nb", "Nb", "Nb", "Al", "Al", "Al", "Al", "Al", "Al", "Al", "Al", "Al", "Al", "Al", "Nb", "Nb", "Nb", "Nb", "Nb", "Nb", "Nb", "Nb", "Nb", "Nb", "Nb", "C", "C", "C", "C", "C", "C", "C", "C", "C", "C", "C", "Nb", "Nb", "Nb", "Nb", "Nb", "Nb", "Nb", "Nb", "Nb", "Nb", "Nb", "Al", "Al", "Al", "Al", "Al", "Al", "Al", "Al", "Al", "Al", "Al"], "cartesian_positions_angstrom": [[2.372, 5.853, -15.401], [8.214, 7.945, -15.405], [5.302, 6.906, -15.404], [3.112, 8.994, -15.381], [7.476, 4.821, -15.385], [6.022, 10.034, -15.344], [4.557, 3.804, -15.353], [8.928, 11.08, -15.328], [1.633, 2.781, -15.322], [3.823, 0.742, -15.318], [6.737, 1.765, -15.312], [8.676, 6.181, -14.168], [3.57, 7.242, -14.186], [6.488, 8.275, -14.147], [1.387, 9.33, -14.15], [5.748, 5.17, -14.131], [2.833, 4.144, -14.094], [4.295, 10.352, -14.088], [5.013, 2.094, -14.055], [7.205, 11.381, -14.057], [7.912, 3.102, -14.06], [2.083, 1.066, -14.039], [1.845, 7.569, -12.964], [6.975, 6.53, -12.93], [4.018, 5.544, -12.882], [4.756, 8.568, -12.884], [7.708, 9.635, -12.867], [1.079, 4.444, -12.834], [5.452, 0.347, -12.786], [2.562, 10.681, -12.838], [8.36, 1.387, -12.733], [6.178, 3.469, -12.773], [3.297, 2.455, -12.788], [2.95, 8.844, -10.806], [5.398, 6.831, -10.758], [3.747, 0.617, -10.644], [5.964, 9.843, -10.902], [6.338, 1.8, -10.606], [4.445, 4.192, -10.669], [2.22, 5.809, -10.872], [1.745, 2.429, -10.614], [8.172, 7.934, -10.86], [8.88, 11.025, -10.651], [7.464, 4.804, -10.74], [9.128, 6.763, -8.921], [6.121, 2.665, -8.138], [3.952, 10.684, -8.344], [8.532, 10.15, -8.192], [5.066, 7.573, -8.316], [2.619, 8.533, -8.057], [6.159, 9.721, -8.562], [4.096, 4.08, -8.144], [1.925, 2.895, -8.135], [7.966, 4.376, -8.147], [6.02, 7.095, -6.02], [6.02, 1.419, -6.02], [2.007, 7.095, -6.02], [2.007, 1.419, -6.02], [0.0, 0.0, -6.02], [0.0, 5.676, -6.02], [4.013, 0.0, -6.02], [4.013, 5.676, -6.02], [0.0, 9.932, -4.013], [0.0, 4.257, -4.013], [4.013, 9.932, -4.013], [4.013, 4.257, -4.013], [2.007, 2.838, -4.013], [2.007, 8.514, -4.013], [6.02, 2.838, -4.013], [6.02, 8.514, -4.013], [2.007, 1.419, -2.007], [2.007, 7.095, -2.007], [6.02, 1.419, -2.007], [6.02, 7.095, -2.007], [4.013, 5.676, -2.007], [4.013, 0.0, -2.007], [0.0, 5.676, -2.007], [0.0, 0.0, -2.007], [4.013, 4.257, 0.0], [4.013, 9.932, 0.0], [0.0, 4.257, 0.0], [0.0, 9.932, 0.0], [6.02, 8.514, 0.0], [6.02, 2.838, 0.0], [2.007, 8.514, 0.0], [2.007, 2.838, 0.0], [6.02, 7.095, 2.007], [6.02, 1.419, 2.007], [2.007, 7.095, 2.007], [2.007, 1.419, 2.007], [0.0, 0.0, 2.007], [0.0, 5.676, 2.007], [4.013, 0.0, 2.007], [4.013, 5.676, 2.007], [0.0, 9.932, 4.013], [0.0, 4.257, 4.013], [4.013, 9.932, 4.013], [4.013, 4.257, 4.013], [2.007, 2.838, 4.013], [2.007, 8.514, 4.013], [6.02, 2.838, 4.013], [6.02, 8.514, 4.013], [2.007, 1.419, 6.02], [2.007, 7.095, 6.02], [6.02, 1.419, 6.02], [6.02, 7.095, 6.02], [4.013, 5.676, 6.02], [4.013, 0.0, 6.02], [0.0, 5.676, 6.02], [0.0, 0.0, 6.02], [8.03, 9.859, 7.985], [6.034, 2.93, 7.978], [4.004, 9.86, 7.985], [2.048, 2.885, 8.004], [0.042, 4.309, 8.062], [6.018, 8.463, 8.051], [4.027, 4.342, 8.076], [2.006, 8.44, 8.08], [8.03, 0.048, 9.856], [6.017, 1.384, 9.836], [2.03, 1.353, 9.897], [4.063, 11.334, 9.907], [8.042, 5.681, 10.142], [6.063, 7.114, 10.135], [4.034, 5.699, 10.181], [2.029, 7.129, 10.213], [0.099, 10.217, 11.949], [1.872, 2.668, 11.915], [5.915, 2.592, 11.909], [3.91, 3.992, 11.959], [2.133, 8.86, 12.014], [4.244, 10.11, 12.003], [7.868, 4.053, 11.983], [6.258, 8.641, 12.068], [2.058, 1.766, 14.198], [1.393, 6.119, 14.148], [4.076, 11.23, 14.213], [5.977, 1.723, 14.241], [7.992, 11.02, 14.308], [3.68, 4.256, 14.347], [4.389, 6.868, 14.307], [7.543, 4.424, 14.362], [6.846, 7.963, 14.371], [2.128, 8.748, 14.442], [3.864, 1.992, 16.281], [1.681, 4.044, 16.318], [6.028, 11.287, 16.329], [0.195, 9.243, 16.369], [6.769, 3.049, 16.422], [3.157, 10.24, 16.461], [7.565, 6.137, 16.41], [0.955, 0.966, 16.461], [4.615, 5.131, 16.532], [5.336, 8.169, 16.516], [2.43, 7.16, 16.506], [4.34, 0.296, 17.659], [5.06, 3.345, 17.66], [2.161, 2.347, 17.641], [7.255, 1.305, 17.647], [2.885, 5.412, 17.702], [1.414, 10.598, 17.676], [6.534, 9.586, 17.672], [8.014, 4.414, 17.673], [0.696, 7.513, 17.694], [5.828, 6.49, 17.728], [3.612, 8.548, 17.741], [3.35, 3.673, 18.914], [5.535, 1.634, 18.9], [2.616, 0.623, 18.923], [0.431, 2.677, 18.915], [7.72, 10.933, 18.92], [6.279, 4.74, 18.947], [4.816, 9.931, 18.945], [1.168, 5.753, 18.932], [1.876, 8.882, 18.953], [7.015, 7.856, 18.952], [4.082, 6.81, 18.993], [2.301, 7.142, 21.181], [7.419, 6.105, 21.173], [4.506, 5.043, 21.175], [3.055, 10.253, 21.175], [0.13, 9.238, 21.184], [5.248, 8.2, 21.18], [3.791, 1.976, 21.172], [0.865, 0.949, 21.168], [5.981, 11.293, 21.176], [1.588, 4.029, 21.17], [6.706, 2.991, 21.166], [4.089, 6.808, 23.406], [1.167, 5.772, 23.419], [6.278, 4.74, 23.417], [4.816, 9.914, 23.418], [1.898, 8.879, 23.417], [7.008, 7.844, 23.416], [5.545, 1.652, 23.429], [2.626, 0.622, 23.425], [7.733, 10.943, 23.427], [3.356, 3.708, 23.426], [0.437, 2.679, 23.424], [3.618, 8.534, 24.659], [0.7, 7.504, 24.66], [5.808, 6.471, 24.658], [4.344, 0.283, 24.678], [1.427, 10.601, 24.674], [6.535, 9.568, 24.667], [5.076, 3.38, 24.676], [2.156, 2.347, 24.678], [7.264, 1.315, 24.681], [2.89, 5.443, 24.661], [7.996, 4.41, 24.671], [2.419, 7.168, 25.91], [7.526, 6.139, 25.914], [4.608, 5.112, 25.916], [3.147, 10.255, 25.919], [0.227, 9.224, 25.916], [5.337, 8.194, 25.911], [3.877, 2.011, 25.928], [0.96, 0.976, 25.926], [6.065, 11.291, 25.924], [1.69, 4.08, 25.919], [6.797, 3.048, 25.924], [4.163, 6.854, 28.176], [1.247, 5.823, 28.176], [6.367, 4.808, 28.173], [4.906, 9.894, 28.155], [1.975, 8.871, 28.164], [7.079, 7.859, 28.175], [5.656, 1.677, 28.152], [2.742, 0.621, 28.151], [7.838, 10.939, 28.153], [3.456, 3.771, 28.168], [0.555, 2.729, 28.156]]}}], "notes_on_the_results": {"notes": ["at electron barriers under 0.28 eV the Fermi level is inside r²SCAN's own conduction band, whose electrons may hold the barrier up", "the search could add or remove atoms at the chemical potentials given, as if from a reservoir, and the interface energy includes what that gained; had the two crystals been their only source, with pure elements left over, the same cells would give 1.34 J/m², or less if those elements reacted in turn"]}, "run_times": ["structure search with the learned potential PET-MAD, 3 runs (170 to 258 atoms): 583 to 1,134 s each on 16 vCPUs (AMD EPYC, Intel Xeon).", "r²SCAN relaxation in our DFT code, 2 runs (232 to 258 atoms): 638 to 649 s each on 60 vCPUs (AMD EPYC).", "r²SCAN single point in our DFT code (258 atoms): 1,160 s on 60 vCPUs (AMD EPYC).", "r²SCAN relaxation in our DFT code (170 atoms): 435 s on 16 vCPUs (AMD EPYC).", "r²SCAN single point in our DFT code, 2 runs (170 to 232 atoms): 122 to 166 s each on 60 vCPUs (AMD EPYC)."]}